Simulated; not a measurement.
{"formula": "CaMo5O8", "space_group": "P2_1/c", "property": "orbital make-up of the electronic states", "method": {"name": "r²SCAN+U (U = 2.7 eV on Mo), with Löwdin's projections of the states", "program": "our DFT code", "known_error": "In our tests on eleven compounds of Cr to Ni, VASP's U, which acts on other orbitals than our DFT code's, gave the d states 1 to 9 points more of the valence edge, in one made the lowest empty state another band's, and moved the d states' centre up by up to 0.4 eV and the anion's p down by up to 0.6 in the five where those were compared, while another choice of orbitals often changes a share by 10 to 60% of itself."}, "notes": ["Our DFT code projects the states on free atoms' orbitals, made orthogonal by Löwdin's method, and our own script averages over energy, so counts and shares are approximate.", "A shell's centre is the mean energy of the middle 80% of its filled states, over all its element's atoms, and its marks are the means around their 10% and 90% points. Its count includes its share of the bonds, so a formally empty shell has one too.", "What a shell has below the lowest energy that is counted, as in the 2s bands of N, O and F, is left out, so its count can be short.", "Energies are from the valence-band top, and states are counted down to −12 eV. A shell may have gaps between its marks, so its centre is a mean and needn't be a level. Weight in a distant band can pull a mark far out, and the centre too.", "The U lowers the filled states of the shell that it acts on and raises the empty ones, so these figures depend on its size.", "The shares of the highest filled and the lowest empty state are means over any states that are degenerate with them. Those within 0.3 eV can differ, since a flatter band nearby can outweigh that state.", "The rest of the states lies in shells that aren't named, such as most elements' outer s, or in no orbital, as between the atoms. Most metals' empty p shells aren't projected on, so their neighbours' counts and shares take in part of that weight.", "The empty d shell of Ca is projected on for the shares, and not for the counts.", "The d shell of Ca is wide enough to take in part of the neighbours' states, so its weight in the filled states can be too high.", "The remaining notes are on the crystal's structure and ground state.", "In r²SCAN+U, our DFT code puts Mo₂O₃, of which our lists have no measured sample, 0.2 eV per Mo below a mixture of Mo and MoO₂, with the metal at its fitted energy. VASP, whose U acts on other orbitals, puts it 0.1 eV above. So the energy of a reaction in which trivalent Mo changes its valence is unsure by a few tenths of an eV per Mo, which can bear on the energy above the hull.", "The gap in r²SCAN+U may be too narrow, but a U on Mo or W can also open a gap in a crystal that is really a metal.", "r²SCAN+U can choose the wrong magnetic order, or give one to a crystal that really has none."], "caution": "The crystal's structure or ground state is in some doubt; see the notes after the results.", "structure": {"cell": {"a": 7.969, "b": 9.184, "c": 10.298, "beta": 110.03}, "sites": [["Ca", "4e", 0.2265, 0.0234, 0.4899], ["Mo", "4e", 0.1206, 0.6372, 0.4868], ["Mo", "4e", 0.0974, 0.119, 0.8049], ["Mo", "4e", 0.3021, 0.6409, 0.294], ["Mo", "4e", 0.3059, 0.1223, 0.1207], ["Mo", "4e", 0.5113, 0.6321, 0.5881], ["O", "4e", 0.0946, 0.5114, 0.157], ["O", "4e", 0.0925, 0.2598, 0.4788], ["O", "4e", 0.1221, 0.7133, 0.8374], ["O", "4e", 0.0852, 0.0019, 0.1433], ["O", "4e", 0.2745, 0.2398, 0.2867], ["O", "4e", 0.3182, 0.7391, 0.1166], ["O", "4e", 0.4764, -0.0005, 0.7465], ["O", "4e", 0.4765, 0.2363, 0.5743]], "relaxed_in": "r²SCAN+U (U = 2.7 eV on Mo)", "starting_structure": "a calculated one from the Open Quantum Materials Database"}, "values": {"filled_shells": {"Mo 4d": {"electrons_per_atom": 4.2, "centre_eV": -3.2, "lower_mark_eV": -6.3, "upper_mark_eV": -0.4}, "O 2p": {"electrons_per_atom": 5.0, "centre_eV": -4.17, "lower_mark_eV": -6.2, "upper_mark_eV": -1.6}}, "shares_within_0.3_eV_of_the_valence_band_top_percent": {"Mo 4d": 62, "O 2p": 33, "Ca 3d": 1, "the rest": 4}, "shares_within_0.3_eV_of_the_conduction_band_bottom_percent": {"Mo 4d": 78, "O 2p": 15, "Ca 3d": 1, "the rest": 6}, "shares_of_the_highest_filled_state_percent": {"Mo 4d": 58, "O 2p": 37, "the rest": 4}, "shares_of_the_lowest_empty_state_percent": {"Mo 4d": 80, "O 2p": 13, "Ca 3d": 1, "the rest": 6}}, "ground_state": {"method": "r²SCAN+U", "program": "our DFT code", "energy_above_hull_meV_per_atom": 228, "magnetic_order": "antiferromagnetic"}, "notes_on_the_results": {"notes": ["The remaining notes are on the crystal's structure and ground state.", "Another structure of this formula, one from the Materials Project in space group P2_1/c too but with its atoms arranged differently, lies 5 meV per atom below the crystal.", "The lowest calculated mixture of competing phases rests on the fitted energy of Mo, with which that metal's compounds are usually off by 0.1 eV for each of its atoms, and seldom by over 0.3. Alloys and other metal-rich compounds of Mo are left out in r²SCAN+U, and one of them might lower the mixture.", "The electrons with a U may settle in several states, and this is the lowest that a search found in this cell.", "A U works against bonds between atoms of Mo or W, and favours moments in their place. In this crystal, atoms of Mo or W have moments, and their polyhedra share edges or faces. Not all such neighbours really bond. But if these do, their moments, their couplings and the gap may be false, and a form with shorter bonds may be more stable. An oxide may also seem much more stable than it is: of 36 with such moments, the U lowered the energy above the hull in 28, and by over 100 meV per atom in 11."]}, "run_times": {"this_property": ["Our DFT code, r²SCAN+U single point with density of states, 2 runs (56 atoms, 36 k-points, 288-point k-mesh for the density of states, spin-polarised): 27 to 44 min each on 16 vCPUs (Intel Xeon).", "Of these, the runs added for the analysis of the shells (methods run: r²SCAN+U) used 12 vCPU-hours.", "Of these, the runs added for the analysis of the band edges (methods run: r²SCAN+U) used 7.2 vCPU-hours.", "A calculation may also rest on runs that weren't added for it."]}}